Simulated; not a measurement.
{"material": "amorphous SiO₂/largely crystalline HfO₂ with an oxide layer of 50% Al and 50% P", "family": "dipole layers between amorphous silica and largely crystalline hafnia", "design": {"dopant": "P", "codopant": "Al", "share": 50}, "added_cations_1e14_per_cm2": {"Al": 3.63, "P": 3.63}, "method": "Learned potentials made this structure. NEP89 quenched the two films, and PET-MAD relaxed them, and then, with every mass set to 25 u, melted the middle of the stack at 5000 K, held it at 3200 K for 4.5 ps, cooled it to 1400 K in 9 ps and then to 100 K, and relaxed it. r²SCAN at 500 eV (PAW, Γ point, dipole correction) then relaxed it for up to 12 steps, towards 0.12 eV/Å. Atoms tagged 0 stayed where the potentials put them, and those tagged 2 moved as one body. The undoped stacks' and crystalline oxides' values were calculated beforehand in the DFT code, with the same PAW files. A threshold shift is the vacuum step of a blank, which is the same stack with a layer of HfO₂, less this stack's. In trials with P alone, no chain of bonds joined the silica to the hafnia in 3 of 16 cells. The shift of such a cell is that of two separate faces with the oxide between them, and not of a bonded gate stack.", "check_against_measurements": "This method missed its check: for six elements, differences between mean shifts were 0.32 V off, where 0.25 was allowed and predicting no change gives 0.44. That supports a large change's direction, and not its size. The other quantities are unchecked. Measured with Al alone, in other stacks: +40 mV for each 10¹⁴/cm² (Suarez-Segovia et al., IEEE Electron Device Letters), and +0.12 V for 0.56 nm of its oxide (Zheng et al., IEEE Transactions on Electron Devices, 2022). No measured shift was compared for P.", "limits": "There is no silicon channel, gate metal or fixed charge, and the layer was put at the interface by hand. The potentials have no explicit long-range electrostatics. PET-MAD's energies favour large dipoles more than r²SCAN's do, so it probably exaggerates differences between layers. The slab's free faces can set its gap. The melt's height is fixed by an assumed volume for each oxide, which the added thickness mostly repeats.", "note": "This is one small glass. Its step scatters from glass to glass by 0.6 to 1.2 V, depending on the layer, so only the mean of many is a prediction. A state's shares are as the DFT code divides it among the atoms, and another division would give other shares.", "zero_of_the_shifts": "The blank only adds HfO₂ to HfO₂, which should shift nothing, yet its vacuum step lies 0.26 ± 0.05 V from that of the stack with no layer, for an unknown cause. So the zero of these shifts is unsure by about that much, and those from the blank were mostly more negative than the measured ones. This layer's mean shift is negative from the blank and positive from the stack with no layer, so the calculation doesn't show which way it moves a threshold.", "threshold_shift_of_all_cells_V": {"mean": -0.025, "standard_error": 0.11, "cells": 124, "mean_from_the_stack_with_no_layer": 0.246}, "left_out_of_the_mean_because": "the gap was under 0.2 eV", "r2SCAN": {"vacuum_step_hafnia_less_silica_eV": -4.654, "slab_gap_eV": 0.04, "highest_filled_state_shares": {"Si": 0.07, "O": 0.93, "Hf": 0.0, "Al": 0.0, "P": 0.0}, "lowest_empty_state_shares": {"Si": 0.0, "O": 0.39, "Hf": 0.61, "Al": 0.0, "P": 0.0}, "threshold_shift_V": 3.236, "largest_force_left_eV_per_angstrom": 0.524, "dopants": {"Al": {"effective_coordination_number": 3.48, "oxygen_bond_angstrom": 1.751, "share_of_its_oxygens_on_Si": 0.86, "share_of_its_oxygens_on_Hf": 0.14}, "P": {"effective_coordination_number": 3.94, "oxygen_bond_angstrom": 1.533, "share_of_its_oxygens_on_Si": 0.13, "share_of_its_oxygens_on_Hf": 0.67}}, "Si_O_Si_bridges": 39, "oxygens_on_one_Si": 18, "O_O_bonds": 0}, "structure_from_the_learned_potentials": {"cell_angstrom": [10.5, 10.5, 30.0], "elements": "Si O O Si Si Si Si O O Si Si O Si O O O O O O Si O O Si O O O O Si O Si O Si O O O O O O Si O O O Si O Si O Si Si O Si O Si Si O O Si O O O O O O O Si O Si O O O O O O O O O Hf Hf Hf O O O Hf O Hf O Hf O Hf Hf Hf O O O Hf O O Hf Hf O O Hf Hf O O O Hf O O Hf O O Hf O O O O O Hf Hf O O Hf O O Hf O O Hf Hf O O O O O O O O O O O Hf O O O O O O O Al P O P O O P O O O O Al O O Al O O Al P O", "tags": "000110000011010101110110011001011111011101001111100011011110010010101010121212222212222122112112112121211122111211212122112212222111211211211122111111111111111111111111", "positions_angstrom": [[0.76, 0.581, 6.184], [4.452, 4.374, 8.35], [8.65, 3.185, 7.073], [2.165, 2.851, 14.839], [8.832, 5.567, 10.156], [4.683, 7.5, 6.883], [5.706, 1.906, 6.276], [0.191, 9.733, 6.89], [2.17, 0.05, 5.531], [8.631, 1.666, 6.484], [6.061, 7.416, 13.139], [4.656, 6.628, 13.258], [9.533, 9.768, 8.033], [1.381, 3.694, 16.091], [4.379, 6.017, 6.27], [1.346, 6.641, 12.188], [1.183, 1.844, 7.109], [1.305, 7.127, 7.531], [5.873, 2.335, 18.056], [0.39, 9.345, 14.654], [5.341, 3.475, 6.012], [5.701, 10.273, 9.896], [6.296, 3.601, 15.148], [3.704, 10.429, 7.786], [3.813, 7.754, 8.239], [3.11, 5.646, 17.091], [10.023, 6.654, 10.338], [9.352, 4.511, 7.677], [2.787, 3.875, 6.373], [0.728, 6.388, 13.641], [4.206, 8.718, 5.893], [1.126, 1.036, 12.794], [10.236, 10.067, 9.468], [7.355, 3.485, 16.454], [10.299, 0.834, 11.88], [7.23, 3.57, 13.783], [7.197, 1.58, 5.733], [6.105, 8.458, 11.9], [3.185, 4.39, 9.412], [7.314, 6.481, 13.417], [8.646, 0.603, 7.726], [3.433, 3.866, 10.917], [1.56, 3.396, 7.32], [2.054, 3.38, 8.866], [2.337, 7.249, 8.719], [0.996, 2.201, 13.953], [0.674, 7.541, 10.999], [3.656, 2.294, 11.274], [1.771, 8.144, 9.988], [7.62, 7.162, 8.032], [9.89, 1.242, 5.49], [4.726, 0.668, 8.816], [6.563, 9.92, 11.272], [2.407, 1.481, 11.948], [8.622, 8.436, 8.029], [9.734, 10.056, 10.998], [7.559, 6.507, 9.562], [3.886, 1.536, 9.876], [2.824, 1.818, 15.989], [9.582, 4.357, 9.273], [0.354, 4.46, 7.041], [5.272, 4.803, 15.24], [4.675, 0.869, 5.556], [4.265, 4.461, 6.725], [10.424, 8.787, 11.737], [3.661, 10.243, 6.161], [2.611, 5.864, 9.54], [8.454, 5.859, 7.448], [2.094, 5.929, 14.57], [5.608, 1.663, 7.893], [8.351, 4.811, 11.468], [6.298, 7.531, 7.145], [4.81, 5.171, 20.816], [6.481, 1.61, 24.507], [8.999, 8.055, 16.958], [5.042, 1.609, 22.982], [9.098, 10.35, 20.373], [10.298, 5.105, 22.977], [6.155, 10.358, 22.695], [8.925, 5.103, 24.445], [3.629, 6.865, 22.502], [10.293, 1.609, 22.978], [2.409, 0.55, 18.141], [5.04, 8.61, 22.987], [3.627, 10.362, 22.499], [7.628, 10.358, 24.079], [8.887, 3.349, 22.494], [3.533, 6.798, 20.472], [7.631, 6.857, 24.08], [7.631, 3.354, 24.077], [4.72, 10.352, 18.662], [2.169, 1.452, 20.761], [3.669, 8.614, 24.459], [2.135, 3.435, 20.452], [7.232, 3.935, 20.128], [8.881, 6.859, 22.495], [3.499, 0.077, 20.381], [1.352, 9.217, 18.278], [1.229, 8.61, 24.506], [9.979, 5.075, 20.869], [2.378, 6.859, 24.084], [1.184, 2.13, 17.503], [6.164, 3.357, 22.686], [8.86, 5.932, 18.412], [2.454, 8.772, 19.929], [5.371, 3.34, 20.037], [0.914, 3.357, 22.686], [6.486, 5.105, 24.507], [4.375, 1.01, 17.056], [4.999, 1.571, 20.87], [4.626, 9.916, 15.881], [2.38, 3.357, 24.081], [0.728, 9.507, 16.291], [2.145, 5.497, 20.362], [0.907, 6.859, 22.693], [7.456, 7.61, 19.994], [0.905, 10.36, 22.693], [9.209, 6.886, 20.333], [2.376, 10.36, 24.083], [8.921, 8.609, 24.45], [9.372, 9.95, 14.715], [6.147, 8.844, 19.221], [3.671, 1.61, 24.456], [3.636, 3.356, 22.498], [9.092, 3.406, 20.207], [6.156, 6.86, 22.696], [1.234, 5.106, 24.507], [10.292, 8.61, 22.979], [5.047, 5.106, 22.983], [0.096, 6.105, 16.6], [0.608, 3.226, 19.101], [10.034, 8.633, 20.895], [8.877, 10.36, 22.493], [6.451, 8.732, 17.09], [7.342, 10.343, 19.6], [6.481, 8.608, 24.51], [3.535, 3.218, 19.093], [4.878, 8.658, 20.815], [1.228, 1.612, 24.508], [9.797, 1.637, 20.864], [9.169, 10.212, 16.631], [2.634, 8.046, 17.214], [3.674, 5.108, 24.452], [8.921, 1.604, 24.452], [0.176, 7.456, 18.7], [8.448, 2.444, 18.452], [1.387, 10.191, 13.709], [4.55, 7.096, 18.578], [1.6, 5.415, 16.172], [3.724, 7.019, 17.285], [6.168, 8.499, 14.524], [5.548, 8.685, 15.875], [0.371, 7.788, 14.351], [9.981, 5.376, 13.742], [7.341, 2.286, 17.447], [7.442, 0.917, 16.766], [10.179, 1.453, 16.635], [10.109, 10.201, 18.618], [8.14, 9.882, 10.893], [8.307, 5.086, 13.136], [4.663, 7.354, 16.073], [3.195, 3.718, 14.038], [6.13, 1.902, 13.259], [6.564, 0.43, 12.545], [5.623, 2.095, 15.045], [3.941, 5.307, 14.118], [9.723, 6.875, 17.575], [4.871, 2.405, 12.282]]}, "structure_after_r2SCAN": {"cell_angstrom": [10.5, 10.5, 30.0], "elements": "Si O O Si Si Si Si O O Si Si O Si O O O O O O Si O O Si O O O O Si O Si O Si O O O O O O Si O O O Si O Si O Si Si O Si O Si Si O O Si O O O O O O O Si O Si O O O O O O O O O Hf Hf Hf O O O Hf O Hf O Hf O Hf Hf Hf O O O Hf O O Hf Hf O O Hf Hf O O O Hf O O Hf O O Hf O O O O O Hf Hf O O Hf O O Hf O O Hf Hf O O O O O O O O O O O Hf O O O O O O O Al P O P O O P O O O O Al O O Al O O Al P O", "tags": "000110000011010101110110011001011111011101001111100011011110010010101010121212222212222122112112112121211122111211212122112212222111211211211122111111111111111111111111", "positions_angstrom": [[0.76, 0.581, 6.184], [4.452, 4.374, 8.35], [8.65, 3.185, 7.073], [1.834, 3.076, 14.796], [8.844, 5.59, 10.119], [4.683, 7.5, 6.883], [5.706, 1.906, 6.276], [0.191, 9.733, 6.89], [2.17, 0.05, 5.531], [8.631, 1.666, 6.484], [5.818, 7.531, 13.101], [4.378, 6.817, 13.201], [9.533, 9.768, 8.033], [1.033, 3.948, 16.01], [4.379, 6.017, 6.27], [1.252, 6.786, 12.248], [1.183, 1.844, 7.109], [1.24, 7.132, 7.606], [5.416, 2.812, 17.889], [0.071, 9.599, 14.576], [5.341, 3.475, 6.012], [5.696, 10.296, 9.868], [5.987, 3.858, 15.009], [3.704, 10.429, 7.786], [3.813, 7.754, 8.239], [2.635, 6.026, 17.162], [10.012, 6.689, 10.356], [9.352, 4.511, 7.677], [2.787, 3.875, 6.373], [0.506, 6.64, 13.636], [4.206, 8.718, 5.893], [0.853, 1.212, 12.718], [10.196, 10.094, 9.481], [7.065, 3.769, 16.305], [10.017, 0.914, 11.868], [6.897, 3.697, 13.646], [7.197, 1.58, 5.733], [5.939, 8.64, 11.954], [3.181, 4.424, 9.392], [7.046, 6.554, 13.359], [8.646, 0.603, 7.726], [3.514, 3.866, 10.884], [1.56, 3.396, 7.32], [2.054, 3.38, 8.866], [2.316, 7.261, 8.707], [0.716, 2.379, 13.893], [0.652, 7.629, 10.962], [3.448, 2.281, 11.228], [1.811, 8.181, 10.026], [7.62, 7.162, 8.032], [9.89, 1.242, 5.49], [4.726, 0.668, 8.816], [6.506, 10.023, 11.258], [2.037, 1.647, 11.76], [8.622, 8.436, 8.029], [9.625, 10.085, 10.973], [7.554, 6.519, 9.567], [3.85, 1.468, 9.914], [2.488, 2.048, 16.005], [9.582, 4.357, 9.273], [0.354, 4.46, 7.041], [4.947, 5.032, 15.157], [4.675, 0.869, 5.556], [4.265, 4.461, 6.725], [10.373, 8.861, 11.727], [3.661, 10.243, 6.161], [2.632, 5.892, 9.587], [8.454, 5.859, 7.448], [1.832, 6.189, 14.624], [5.608, 1.663, 7.893], [8.335, 4.857, 11.45], [6.298, 7.531, 7.145], [4.195, 5.662, 20.697], [5.826, 2.168, 24.374], [8.57, 8.289, 16.711], [4.388, 2.167, 22.849], [8.464, 10.899, 20.207], [9.643, 5.663, 22.844], [5.5, 10.916, 22.562], [8.27, 5.661, 24.313], [2.974, 7.423, 22.369], [9.638, 2.167, 22.846], [1.495, 0.923, 18.446], [4.385, 9.168, 22.854], [2.972, 10.92, 22.366], [6.973, 10.916, 23.947], [8.232, 3.907, 22.361], [2.885, 7.35, 20.356], [6.976, 7.415, 23.947], [6.976, 3.912, 23.945], [4.09, 10.884, 18.364], [1.593, 2.044, 20.799], [3.014, 9.172, 24.326], [1.57, 3.987, 20.367], [6.662, 4.404, 19.924], [8.226, 7.417, 22.362], [2.833, 0.664, 20.173], [0.718, 9.568, 18.221], [0.574, 9.168, 24.374], [9.352, 5.629, 20.76], [1.723, 7.417, 23.951], [0.671, 2.503, 17.492], [5.509, 3.915, 22.553], [8.283, 6.28, 18.313], [1.852, 9.194, 19.881], [4.782, 3.862, 19.872], [0.259, 3.915, 22.554], [5.831, 5.663, 24.374], [4.27, 1.37, 16.595], [4.373, 2.106, 20.719], [4.313, 10.155, 15.557], [1.725, 3.915, 23.948], [0.268, 9.871, 16.233], [1.514, 6.043, 20.288], [0.252, 7.417, 22.561], [6.808, 8.093, 19.802], [0.25, 10.918, 22.56], [8.559, 7.413, 20.195], [1.721, 10.918, 23.95], [8.266, 9.167, 24.317], [9.048, 10.202, 14.542], [5.512, 9.396, 19.125], [3.016, 2.168, 24.323], [2.981, 3.914, 22.365], [8.532, 3.95, 20.052], [5.501, 7.418, 22.563], [0.579, 5.664, 24.374], [9.637, 9.168, 22.846], [4.392, 5.664, 22.85], [-0.312, 6.302, 16.667], [0.05, 3.714, 18.987], [9.373, 9.172, 20.77], [8.222, 10.918, 22.36], [5.968, 9.079, 17.046], [6.649, 10.894, 19.618], [5.826, 9.166, 24.377], [2.928, 3.727, 18.988], [4.257, 9.252, 20.696], [0.573, 2.17, 24.375], [9.194, 2.169, 20.738], [8.696, 10.527, 16.429], [2.117, 8.452, 17.169], [3.02, 5.666, 24.319], [8.266, 2.162, 24.32], [-0.431, 7.818, 18.645], [7.966, 2.763, 18.411], [1.148, 10.414, 13.702], [4.03, 7.582, 18.533], [1.2, 5.673, 16.166], [3.206, 7.428, 17.248], [5.945, 8.523, 14.56], [5.162, 8.898, 15.773], [0.122, 8.023, 14.388], [9.761, 5.624, 13.773], [6.896, 2.65, 17.369], [6.917, 1.224, 16.762], [9.69, 1.785, 16.584], [9.336, 10.427, 18.448], [8.055, 9.813, 10.9], [8.153, 5.275, 13.054], [4.168, 7.659, 16.028], [2.868, 3.945, 14.011], [5.975, 2.08, 13.112], [6.58, 0.655, 12.437], [5.322, 2.329, 15.006], [3.593, 5.54, 14.053], [9.216, 7.155, 17.47], [4.412, 2.171, 12.506]]}, "run_times": ["melt and quench of 2 cells with the learned potential PET-MAD, 64 runs (168 atoms): 2,604 to 7,128 s each on 4 vCPUs (AMD EPYC, Intel Xeon).", "r²SCAN relaxation, 127 runs (168 atoms): 114 to 1,436 s each on 16 vCPUs (AMD EPYC, Intel Xeon).", "HSE06 single point, 4 runs (168 atoms): 409 to 771 s each on 16 vCPUs (AMD EPYC, Intel Xeon)."]}